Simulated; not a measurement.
{"formula": "SrCoRhP2", "space_group": "I-4m2", "property": "electric field gradients and quadrupole couplings", "method": {"name": "r²SCAN", "program": "dft", "known_error": "In our tests on 74 crystals, none a known magnet or with a U, 83 quadrupole couplings lay typically 10% from the measured ones, but small ones can be far off, and in four salts with nearly degenerate d orbitals Fe's Mössbauer splittings were mostly 1.6 to 3 times too large."}, "notes": ["The gradients are for atoms at rest. Vzz is the tensor's principal value of largest size. A coupling is the size of eQVzz/h, for the isotope's tabulated quadrupole moment Q (Stone, IAEA, INDC(NDS)-0833, 2021).", "The gradients are those of the magnetic state, whose order, uneven filling of the orbitals or slight distortion can give a site a gradient or an asymmetry that the structure's symmetry forbids. Where it makes a site's atoms differ, the largest is given. An NQR line leaves out the hyperfine field of that order, which would split it.", "The remaining notes are on the crystal's structure and ground state.", "r²SCAN puts the magnetic metals Cr, Fe and Co too low in energy beside many of their compounds, so one that has been made can seem unstable, most of all where that element is among its competing phases.", "r²SCAN can give a metal moments that are too large, or that the real one lacks, and can choose the wrong order."], "caution": "Some of these results are doubtful; see the notes after them.", "values": {"sites": {"Sr": {"Vzz_1e21_V_per_m2": -2.15, "asymmetry": 0.03, "isotope": "87Sr", "quadrupole_coupling_size_MHz": 15.9, "highest_NQR_line_MHz": 2.65}, "Co": {"Vzz_1e21_V_per_m2": 0.17, "asymmetry": 0.14, "Vzz_axis": "along c", "isotope": "59Co", "quadrupole_coupling_size_MHz": 1.74, "highest_NQR_line_MHz": 0.372}, "Rh": {"Vzz_1e21_V_per_m2": 1.67, "asymmetry": 0.07}, "P": {"Vzz_1e21_V_per_m2": -0.14, "asymmetry": 0.62}}}, "structure": {"cell": {"a": 3.913, "c": 11.583}, "sites": [["Sr", "2a", 0, 0, 0], ["Co", "2c", 0, 0.5, 0.25], ["Rh", "2d", 0, 0.5, 0.75], ["P", "4e", 0, 0, 0.3519]], "relaxed_in": "r²SCAN", "starting_structure": "a calculated one from the Alexandria database"}, "ground_state": {"method": "r²SCAN", "program": "dft", "energy_above_hull_meV_per_atom": 42, "magnetic_order": "antiferromagnetic"}, "notes_on_the_results": {"notes": ["At Co, a coarser mesh of k-points changes the gradient by 17%.", "By Löwdin's projections, Co's d orbitals hold 7.90 electrons, and dxy + dx²−y² − (dxz + dyz)/2 − dz² is −0.13, with z along the axis of Vzz. These counts move charge from anions to cations, so they compare only between sites with like neighbours, and to about 0.03 electron. A positive imbalance makes Vzz more positive, but uneven p orbitals, which aren't counted, often outweigh it.", "At Sr, Rh and P, a coarser mesh of k-points may change the gradient by up to a quarter, or by 0.04 × 10²¹ V/m² where it is small."]}, "run_times": {"this_property": ["r²SCAN single point with electric field gradients, 2 runs (10 atoms, spin-polarised): 75 s (1,024 k-points) and 2.5 min (2,200 k-points) on 16 vCPUs (AMD EPYC).", "r²SCAN single point (10 atoms, 504 k-points, spin-polarised): 49 s on 16 vCPUs (AMD EPYC).", "Together these used 74 vCPU-minutes."]}}